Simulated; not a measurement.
{"formula": "Cr4O2SeS", "space_group": "Pm", "property": "electric field gradients and quadrupole couplings", "method": {"name": "r²SCAN", "program": "dft", "known_error": "In our tests on 74 crystals, none a known magnet or with a U, 83 quadrupole couplings lay typically 10% from the measured ones, but small ones can be far off, and in four salts with nearly degenerate d orbitals Fe's Mössbauer splittings were mostly 1.6 to 3 times too large."}, "notes": ["The gradients are for atoms at rest. Vzz is the tensor's principal value of largest size. A coupling is the size of eQVzz/h, for the isotope's tabulated quadrupole moment Q (Stone, IAEA, INDC(NDS)-0833, 2021). A site's number counts its element's sites in the structure's order.", "The gradients are those of the magnetic state, whose order, uneven filling of the orbitals or slight distortion can give a site a gradient or an asymmetry that the structure's symmetry forbids. Where it makes a site's atoms differ, the largest is given. An NQR line leaves out the hyperfine field of that order, which would split it.", "The remaining notes are on the crystal's structure and ground state.", "r²SCAN can choose the wrong magnetic order, or give one to a crystal that really has none.", "r²SCAN puts the magnetic metals Cr, Fe and Co too low in energy beside many of their compounds, so this crystal's energy above the hull may be too high."], "caution": "The crystal's structure or ground state is in some doubt; see the notes after the results.", "values": {"sites": {"Cr1": {"Vzz_1e21_V_per_m2": -3.99, "asymmetry": 0.7, "isotope": "53Cr", "quadrupole_coupling_size_MHz": 14.5, "highest_NQR_line_MHz": 7.82}, "Cr2": {"Vzz_1e21_V_per_m2": -3.08, "asymmetry": 0.45, "isotope": "53Cr", "quadrupole_coupling_size_MHz": 11.2, "highest_NQR_line_MHz": 5.77}, "Cr3": {"Vzz_1e21_V_per_m2": -2.99, "asymmetry": 0.45, "isotope": "53Cr", "quadrupole_coupling_size_MHz": 10.8, "highest_NQR_line_MHz": 5.59}, "O1": {"Vzz_1e21_V_per_m2": -1.05, "asymmetry": 0.45, "Vzz_axis": "at 53° to its shortest bond (to Cr)", "isotope": "17O", "quadrupole_coupling_size_MHz": 0.652, "highest_NQR_line_MHz": 0.189}, "O2": {"Vzz_1e21_V_per_m2": 0.83, "asymmetry": 0.43, "Vzz_axis": "at 79° to its shortest bond (to Cr)", "isotope": "17O", "quadrupole_coupling_size_MHz": 0.512, "highest_NQR_line_MHz": 0.148}, "Se": {"Vzz_1e21_V_per_m2": -5.95, "asymmetry": 0.59}, "S": {"Vzz_1e21_V_per_m2": -1.92, "asymmetry": 0.45, "isotope": "33S", "quadrupole_coupling_size_MHz": 3.22, "highest_NQR_line_MHz": 1.66}}}, "structure": {"cell": {"a": 3.296, "b": 6.18, "c": 5.973, "beta": 104.03}, "sites": [["Cr", "1a", 0, 0, 0], ["Cr", "1b", 0.3632, 0.5, 0.8458], ["Cr", "2c", 0.6787, 0.2546, 0.4116], ["O", "1a", 0.5979, 0, 0.2042], ["O", "1b", 0.7625, 0.5, 0.6315], ["Se", "1a", 0.3524, 0, 0.6696], ["S", "1b", 0.9935, 0.5, 0.16]], "relaxed_in": "r²SCAN", "starting_structure": "a calculated one from the Open Quantum Materials Database"}, "ground_state": {"method": "r²SCAN", "program": "dft", "energy_above_hull_meV_per_atom": 161, "magnetic_order": "antiferromagnetic"}, "notes_on_the_results": {"notes": ["By Löwdin's projections, O1's p orbital along the axis of Vzz holds 1.71 electrons, and the two across it 1.70 each on average; O2's p orbital along the axis of Vzz holds 1.70 electrons, and the two across it 1.71 each on average. These counts move charge from anions to cations, so they compare only between sites with like neighbours, and to about 0.03 electron. In our tests an imbalance of under 0.2 electron followed the gradient poorly.", "The remaining notes are on the crystal's structure and ground state.", "The crystal's relaxation began in space group Amm2 with 8 atoms in the primitive cell, and didn't keep that symmetry.", "Without a U, the gap in r²SCAN of a compound with moments on an open d shell can be several times too narrow."]}, "run_times": {"this_property": ["r²SCAN single point with electric field gradients (16 atoms, 160 k-points, spin-polarised): 23 s on 16 vCPUs (AMD EPYC).", "r²SCAN single point (16 atoms, 160 k-points, spin-polarised): 33 s on 16 vCPUs (AMD EPYC).", "Together these used 15 vCPU-minutes."]}}